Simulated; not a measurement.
{"material": "Fm-3m ZrO₂(111), distorted by relaxation, on graphene", "what": "A dielectric film's permittivity, and the inverse capacitance of its ideal interface, calculated in r²SCAN+rVV10", "check_against_measurements": "The interface capacitance from this method failed its check against measurements, so it is only an ideal, abrupt interface's and shouldn't be taken for a real device's. On six measured capacitors it did worse than guessing, being about 60 m²/F too low for two of amorphous Al₂O₃, for which sapphire stood in, and from 7 too low to 9 too high for the others. The permittivities were far better than guessing, but also missed the bars that were set beforehand: the static one through a few crystals with soft modes, and the electronic one narrowly.", "cell": {"method": "Both lattices are from r²SCAN+rVV10 in VASP, and the channel is strained to fit the film. This is the pair's smallest fit, whose faces needn't be those that would grow. The learned potential PET-MAD, with D3's dispersion, relaxed 32 placings and chose the endings and how the two lie, on a thicker channel that was then cut to one layer. r²SCAN+rVV10 in our DFT code then relaxed the stack to 0.01 eV/Å, within any symmetry that it nearly had, and with the channel's furthest plane of atoms held where that potential left it. The DFT runs have no spin. It wasn't searched for unstable modes, and nothing tests whether the two would react.", "film": {"bulk_lattice_lengths_A": [5.081, 5.081, 5.081], "atoms": 96, "thickness_between_outer_atoms_A": 22.4, "plane_at_the_interface_before_relaxing": "4 O"}, "channel": {"bulk_lattice_lengths_A": [2.456, 2.456, 6.64], "atoms": 18, "thickness_between_outer_atoms_A": 0.0, "plane_at_the_interface_before_relaxing": "18 C", "strain_in_the_plane": "−2.5% and −2.5%"}, "shortest_distance_across": "2.97 Å, from the channel's C to the film's O"}, "warnings": ["The film meets the channel with a bare cut of its crystal, whose atoms lack neighbours. A real, passivated face may lie further off, and each Å of vacuum adds 11.3 m²/F.", "Some of these results are doubtful; see the notes after them."], "definitions": "The permittivity is along the film's normal. For a film of thickness t, 1/C per area is t/(ε ε₀) plus this one interface's inverse capacitance, and a capacitor's other interface adds its own. t counts from where the film would begin if all its atoms had the density of its middle, and each Å by which that plane is moved into the film adds 11.29/ε m²/F. A negative value only means that the film acts thinner than t. The added oxide thickness is the same quantity in Å of SiO₂. The channel's quantum capacitance is left out, and is a further term in series, which can be far larger. Here t counts from 2.31 Å above the channel's highest atom. Our DFT code's own output counts t from the input's dielectric_boundary, midway between the two sides, so it prints another value.", "with_relaxed_ions": {"method": "r²SCAN+rVV10, on 6×6 k-points with 0.026 eV of Fermi–Dirac smearing. A charged sheet over the film draws in 3×10¹² electrons per cm², and the values come from a straight line through the potential's change in the film. The ions relax in its field, at 0 K, with the film free along its normal and in shear but clamped in its plane. Constant forces cancel those that the first relaxation left.", "program": "Our DFT code (PAW, 500 eV)", "known_error": "The permittivity was a median of 4% from measurements at room temperature, on 39 crystals, but four of the five measured above 30 came out 18 to 110% too high. The inverse capacitance failed its check, and in trials on about 40 stacks a thicker film, a tighter relaxation or an electrode's finer k-mesh moved it by up to 0.8 m²/F, but for one that then fell into another structure.", "warnings": ["Some of these results are doubtful; see the notes after them."], "errors_from_the_lines_bend_and_any_leak_alone": {"permittivity": 0.6, "inverse_capacitance_m2_per_F": 0.06}, "static_permittivity": 35.7, "inverse_interface_capacitance_m2_per_F": 10.6, "added_oxide_thickness_A": 3.7, "notes_on_the_results": {"warnings": ["The gate stack's results may be inaccurate because the permittivity varies by 1.6% near the middle of the film. Use a thicker film of one material.", "So high a permittivity rests on a soft mode, and is very sensitive to the lattice and the temperature."]}}, "with_frozen_ions": {"method": "r²SCAN+rVV10, on 6×6 k-points with 0.026 eV of Fermi–Dirac smearing. A charged sheet over the film draws in 3×10¹² electrons per cm², and the values come from a straight line through the potential's change in the film. The ions are frozen.", "program": "Our DFT code (PAW, 500 eV)", "known_error": "The permittivity was 5% too high on average, against 36 measured crystals. This inverse capacitance wasn't compared with measurements. A k-mesh twice as fine moved it by up to 0.3 m²/F on ten electrodes. VASP repeated it within 0.5 on five of the six stacks that had a value in both codes.", "errors_from_the_lines_bend_and_any_leak_alone": {"permittivity": 0.009, "inverse_capacitance_m2_per_F": 0.05}, "electronic_permittivity": 5.18, "inverse_interface_capacitance_m2_per_F": 12.1, "added_oxide_thickness_A": 4.2}, "bulk_crystal": {"method": "The dielectric response of the film's bulk crystal in r²SCAN+rVV10, along the film's normal, at 0 K and in a fixed cell", "program": "our DFT code", "known_error": "Against measurements, the electronic value was 5% too high on average (41 crystals). The static one was a median of 5% off (43), but up to 60% too high where a mode is soft, and over three times too high in rutile.", "pressure_at_this_lattice_GPa": -0.4, "static_permittivity": 37.8, "electronic_permittivity": 5.33}, "structure": {"about": "As relaxed above. The first 96 atoms are the film's.", "cell_in_the_plane_A": [[7.185, 0.0], [-3.593, 6.223]], "symbols": "O Zr O O Zr O O Zr O O Zr O O Zr O O Zr O O Zr O O Zr O O Zr O O Zr O O Zr O O Zr O O Zr O O Zr O O Zr O O Zr O O Zr O O Zr O O Zr O O Zr O O Zr O O Zr O O Zr O O Zr O O Zr O O Zr O O Zr O O Zr O O Zr O O Zr O O Zr O O Zr O C C C C C C C C C C C C C C C C C C", "positions_A": "1.80 1.20 31.33; 0.03 2.10 30.52; -3.46 6.16 29.80; -0.16 1.99 28.40; 3.59 6.23 27.59; 1.80 1.19 26.90; 0.18 -0.10 25.44; 1.80 1.04 24.62; -0.14 2.00 23.94; 1.80 1.26 22.48; 0.00 2.08 21.66; 0.14 -0.08 20.98; -0.18 1.97 19.52; 0.00 0.01 18.70; 1.80 1.21 18.02; 0.19 -0.10 16.56; 1.80 1.04 15.74; -0.14 2.00 15.06; 1.80 1.24 13.59; 0.01 2.09 12.78; 3.72 6.16 12.08; -0.15 1.99 10.68; -0.02 0.02 9.89; 1.80 1.16 9.13; 0.14 4.08 31.33; -1.80 5.19 30.45; -1.80 3.27 29.80; -1.80 5.19 28.16; 5.39 3.11 27.59; 0.13 4.08 26.90; 5.39 3.32 25.44; 0.00 4.16 24.62; -1.80 5.19 23.71; 0.18 4.05 22.48; -1.80 5.19 21.67; 5.39 3.28 20.98; -1.80 5.19 19.21; -1.80 3.12 18.70; 0.14 4.07 18.02; -1.80 3.33 16.56; 0.00 4.16 15.74; -1.80 5.19 14.82; 0.17 4.06 13.59; -1.80 5.19 12.76; 5.39 3.27 12.08; -1.80 5.19 10.42; -1.80 3.09 9.89; 0.10 4.10 9.13; 5.39 1.04 31.17; 3.57 2.10 30.52; -0.13 6.16 29.80; 3.75 1.99 28.40; 0.00 6.23 27.59; 5.39 1.04 26.69; 3.42 -0.10 25.44; 5.39 1.04 24.64; 3.74 2.00 23.94; 5.39 1.04 22.18; 3.59 2.08 21.66; 3.45 -0.08 20.98; 3.78 1.97 19.52; 3.59 0.01 18.70; 5.39 1.04 17.78; 3.41 -0.10 16.56; 5.39 1.04 15.74; 3.73 2.00 15.06; 5.39 1.04 13.30; 3.58 2.09 12.78; 3.47 -0.07 12.08; 3.74 1.99 10.68; 3.62 0.02 9.89; 5.39 1.04 8.97; 3.45 4.08 31.33; 1.80 5.16 30.52; 1.80 3.12 29.61; 1.80 5.38 28.40; 1.80 3.12 27.57; 3.46 4.08 26.90; 1.80 3.12 25.15; 3.60 4.16 24.62; 1.80 5.36 23.94; 3.41 4.05 22.48; 1.80 5.19 21.66; 1.80 3.12 20.75; 1.80 5.41 19.52; 1.80 3.12 18.71; 3.45 4.07 18.02; 1.80 3.12 16.25; 3.60 4.16 15.74; 1.80 5.35 15.06; 3.43 4.06 13.59; 1.80 5.18 12.78; 1.80 3.12 11.87; 1.80 5.37 10.68; 1.80 3.12 9.80; 3.50 4.10 9.13; 1.80 0.35 6.01; -1.80 5.19 6.00; 4.19 0.35 6.01; 0.60 5.19 6.01; 6.59 0.35 6.01; 2.99 5.19 6.01; -0.60 4.50 6.01; -0.60 3.12 6.01; 1.80 4.50 6.02; 1.80 3.12 6.03; 4.19 4.50 6.01; 4.19 3.12 6.01; 0.60 2.43 6.02; 0.60 1.04 6.01; 3.00 2.43 6.02; 2.99 1.04 6.01; 5.39 2.43 6.01; 5.39 1.04 6.00"}, "notes_on_the_results": {"warnings": ["In the film's middle, bonds have changed by 0.09 Å rms and the spacing by +0.9%. So it is no longer quite the named crystal."]}, "run_times": ["structure search with the learned potential PET-MAD and D3 (168 atoms): 556 s on 16 vCPUs (Intel Xeon).", "r²SCAN+rVV10 relaxation of the stack in our DFT code (114 atoms): 207 s on 16 vCPUs (AMD EPYC).", "r²SCAN+rVV10 gating of the stack with frozen ions in our DFT code (114 atoms): 297 s on 16 vCPUs (AMD EPYC).", "r²SCAN+rVV10 gating of the stack with relaxed ions in our DFT code (114 atoms): 1,431 s on 16 vCPUs (AMD EPYC).", "r²SCAN+rVV10 dielectric response of the bulk crystal in our DFT code (3 atoms): 14 s on 16 vCPUs (AMD EPYC)."]}